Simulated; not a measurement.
{"formula": "BS2", "space_group": "P2_1/c", "property": "point defect", "of": {"defect": "N on S's site", "site": ["S", "4e", 0.245, 0.0329, 0.2728]}, "method": {"name": "r²SCAN+rVV10 supercell at one k-point, searched from several starting structures in PBEsol, corrected for its size, and set against HSE06's band edges", "program": "VASP 6.6.1, with our DFT code for the band edges and the permittivity, and pydefect 0.10.1 for the correction", "known_error": "Twenty-four acceptors' levels were 0.26 eV from measured ones on average, and mostly too deep; formation energies were 0.5 eV off for Schottky and Frenkel pairs, nearly all in halides, and a like calculation of neutral oxygen vacancies was 0.8 eV off."}, "notes": ["N₂ is taken as no richer than at 1000 K and 1 bar, and all else is at 0 K.", "The remaining notes are on the crystal's structure and ground state.", "The gap in r²SCAN+rVV10 is typically 20 to 30% too narrow, by our tests."], "caution": "Some of these results are doubtful; see the notes after them.", "values": {"host_band_gap_eV": 3.27, "stable_charges": [0, -1], "transition_levels": [{"charges": "0/-1", "above_valence_band_eV": 1.22, "below_conduction_band_eV": 2.04}], "formation_energy_with_fermi_level_at_valence_band_top_eV": {"+1": 3.31, "0": 2.61, "-1": 3.83}, "formation_energy_with_fermi_level_in_mid_gap_eV": 2.19, "growth_for_these_energies": {"favours_the_defect": "most", "chemical_potentials_from_elements_at_0_K_eV": {"N": -1.47, "S": 0.0}, "in_equilibrium_with": ["elemental S", "solid BN from the Materials Project"]}, "unpaired_electrons": {"0": 1, "-1": 0}, "capture_of_a_carrier": {"charge_before": 0, "captures": "electron", "zero_phonon_line_eV": 2.04, "relaxation_energy_eV": 0.14, "mean_phonon_energy_meV": 66, "huang_rhys_factor": null, "classical_barrier_to_nonradiative_capture_eV": 6.43, "emission_peak_if_radiative_eV": 1.9, "emission_width_at_300_K_eV": 0.25}}, "structure": {"cell": {"a": 6.806, "b": 10.544, "c": 7.683, "beta": 117.68}, "sites": [["B", "4e", 0.02, 0.1344, 0.2516], ["B", "4e", 0.1728, 0.6334, 0.7655], ["S", "4e", 0.0832, 0.1977, 0.759], ["S", "4e", 0.2451, 0.5857, 0.2753], ["S", "4e", 0.245, 0.0329, 0.2728], ["S", "4e", 0.3886, 0.7393, 0.7845]], "relaxed_in": "r²SCAN+rVV10", "starting_structure": "a calculated one from the Materials Cloud three-dimensional crystals database, as copied in the data set Massive Atomic Diversity"}, "ground_state": {"method": "r²SCAN+rVV10", "program": "our DFT code", "energy_above_hull_meV_per_atom": 0, "magnetic_order": "none"}, "notes_on_the_results": {"notes": ["Charges from +1 to −1 were calculated, in a supercell of 72 atoms whose images lie 10.5 Å apart. There, at one mean-value k-point, away from Γ, VASP relaxed eleven defect structures with PBEsol, and then, with r²SCAN+rVV10, the best at each charge that the defect held. A relaxation stops, often at its first step in the second functional, once it is predicted to gain under 4 meV more in the first or 8 meV in the second, and that gain is counted. One that runs out of steps may have up to 50 meV left. The size correction (after Kumagai and Oba) uses a static permittivity of 2.9 to 6.7 by axis. Of three sites it is on the one that is lowest at a charge of −1, by 0.17 and 0.67 eV in PBEsol. Its other charges were started only there, and on another site its levels may differ. Of the four sites that S has, only three were calculated.", "Aligned by the mean electrostatic potential, HSE06's valence-band top lies 0.38 eV below r²SCAN+rVV10's, and its conduction-band bottom 0.23 eV above r²SCAN+rVV10's, whose gap is 2.65 eV with the supercell's settings. Unless it is said below, a deep level stays put while those edges move, so its depth changes by that edge's shift.", "At a charge of −1, it has 2 B at 1.37 Å, where S had 2 B at 1.81 Å, and lies 0.4 Å off the site. At a charge of 0, with one unpaired electron and 77% of the atoms' spin on one N and four S, it has 2 B at 1.38 Å, where S had 2 B at 1.81 Å, and lies 0.5 Å off the site.", "At a charge of 0 the defect can capture an electron from the conduction-band bottom, which frees 2.04 eV. The atoms then move, by 2.6 amu^½ Å in mass-weighted distance, and give 0.14 eV to phonons, so the emission peaks at 1.90 eV. Of that relaxation, 0.03 eV is the correction for the cell's size, mostly for the ions' polarisation beyond it. The motion and its forces are only those within the cell. By the forces that set off that motion, the phonons' mean energy is 66 meV, and so the Huang–Rhys factor is 2.1. That makes the band 0.23 eV wide at half its height in the cold, and 0.25 eV at 300 K. The two states' parabolas cross 6.4 eV up, which is the classical barrier to capture without light. Any error in HSE06's gap passes into these energies. Stiff modes rule the phonons' mean energy, and far softer ones the atoms' motion, so that Huang–Rhys factor can't be trusted. The electron is taken from its band's edge, though by this method it first traps itself in this crystal, by 0.73 eV, which would lower the zero-phonon line by as much. In our tests in GaN, this method's emission peaks were 0.15 to 0.9 eV too low.", "At a charge of +1, where it isn't stable, the last carriers may be the band's own, which only so small a cell holds near the defect. Only the nearest neighbours are listed, so longer bonds may be left out. HSE06 often makes so wide a gap too narrow, by a few tenths of an eV or, in the widest, by over 2 eV, so levels may lie further from one edge or both than is given, and one just inside the true gap may be missed. The edges' error also passes into the formation energies of charged states, and of those with a shallow or localised carrier."]}, "run_times": {"this_property": ["Our DFT code, r²SCAN single point (24 atoms, 24 k-points): 14 s on 4 vCPUs (AMD EPYC).", "Our DFT code, r²SCAN single point (24 atoms, 90 k-points): 12 s on 16 vCPUs (AMD EPYC).", "Our DFT code, r²SCAN single point with band energies, 3 runs (24 atoms, 24 k-points): from 9 s (bands at 43 k-points) to 16 s (bands at 73 k-points) on 16 vCPUs (AMD EPYC), summing to 35 s.", "Our DFT code, HSE06 single point with band energies (24 atoms, 24 k-points, bands at 3 k-points): 82 s on 32 vCPUs (AMD EPYC).", "Our DFT code, r²SCAN single point with band energies (24 atoms, 48 k-points, bands at 4 k-points): 9 s on 16 vCPUs (AMD EPYC).", "Our DFT code, r²SCAN DFPT Γ-point phonons, permittivity and Born charges with their ground state (24 atoms, 32 k-points, further k-points of its own for the field's response): 64 s on 16 vCPUs (AMD EPYC).", "pydefect, finite-size charge corrections, 12 runs: 2 to 3 s each on 4 vCPUs (AMD EPYC), summing to 29 s.", "Its runs, timed or not, include those on the perfect crystal, and any on an element, but not those behind its hull of competing phases."]}}